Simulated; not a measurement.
{"formula": "VCrMnRu", "space_group": "F-43m", "property": "optical response and colour of a metal", "method": {"name": "r²SCAN", "program": "dft", "known_error": "In our tests on 21 metals, its reflectance near 633 nm missed the measured one by 4 percentage points in the median, but by 19 to 28 in copper, TiN and AuAl₂, and in an earlier test by 38 in VN."}, "notes": ["The spectrum is that of independent particles, without local fields or spin–orbit coupling. The free electrons' damping isn't calculated, but taken as 0.1 eV. The transitions between bands are smeared by 0.1 eV, and their lifetimes, which would smooth peaks and dips, are left out.", "A reflectance is a flat surface's at normal incidence, and the colour is that of its mirror reflection in daylight. They and ε are means over polarisations. The film is free-standing and has that mean ε, and the sunlight is AM1.5G. The sphere is far smaller than the wavelength, and a value for a range is a mean over photon energy.", "These are the figures of the magnetic order that is given, and can change much with that order. The plasma energy and colour can be far off if the moments are false.", "The lowest plasmon is taken as the first energy at which ε₁ rises through zero with an ε₂ under 2, or under 5 if that zero is sharp. The strongest peak of energy loss can lie far higher. Over 8 eV ε₁ often grazes zero, so the plasmon can be many eV wide, and another zero could have counted. Its energy hasn't been tested against measurement.", "The remaining notes are on the crystal's structure and ground state.", "r²SCAN puts the magnetic metals Cr, Fe and Co too low in energy beside many of their compounds, so one that has been made can seem unstable, most of all where that element is among its competing phases.", "r²SCAN can give a metal moments that are too large, or that the real one lacks, and can choose the wrong order."], "values": {"unscreened_plasma_energy_of_free_electrons_eV": 1.84, "lowest_plasmon_eV": 9.51, "interband_onset_eV": null, "reflectance_percent": {"450 nm": 57, "550 nm": 59, "633 nm": 56, "650 nm": 56}, "permittivity_at_633_nm": {"ε1": 14, "ε2": 31}, "interband_ε2": {"0.5 eV": 58, "0.75 eV": 64, "1 eV": 39, "1.25 eV": 32, "1.5 eV": 30, "2 eV": 32, "3 eV": 30, "5 eV": 11}, "colour_CIELAB": {"L*": 81, "a*": -2, "b*": 1, "C*": 2}, "sunlight_absorbed_by_an_opaque_piece_percent": 41, "daylight_through_a_10_nm_film_percent": 12, "absorption_of_a_small_sphere_in_water_um2_per_um3": {"400 to 700 nm": 7.8, "700 to 1350 nm": 3.3}, "mean_interband_ε2_from_800_to_2500_nm": 44}, "structure": {"cell": {"a": 5.996}, "sites": [["V", "4a", 0, 0, 0], ["Cr", "4c", 0.25, 0.25, 0.25], ["Mn", "4b", 0.5, 0.5, 0.5], ["Ru", "4d", 0.75, 0.75, 0.75]], "relaxed_in": "r²SCAN", "starting_structure": "a calculated one from the Alexandria database"}, "ground_state": {"method": "r²SCAN", "program": "dft", "energy_above_hull_meV_per_atom": 10, "magnetic_order": "ferrimagnetic"}, "notes_on_the_results": {"notes": ["The mean ε₁ first rises through zero at 0.20 eV, but with an ε₂ of 111 that is too damped to count as a plasmon. The lowest zero that is sharp, or has little loss, is the plasmon at 9.51 eV.", "Up to 8 eV, the mean ε₂ of the transitions between bands has a local peak of 67 at 0.6 eV. It is already over 1 at 0.3 eV, the lowest energy that is looked at, so no onset is given. A clear window, in which it stays under 1 just above the plasmon, is looked for only where the plasmon lies under 5 eV.", "The absorption of a small sphere of it in water has no strong, clear peak between 0.5 and 5 eV, but rises to 40 μm² per μm³ by 5 eV. The sphere's plasmon needs ε₁ near −3.5 and a small ε₂."]}, "run_times": {"this_property": ["r²SCAN single point with independent-particle optics (4 atoms, 16×16×16 k-mesh, 69 bands, k·p interpolation between the k-points, spin-polarised): 3.0 min on 4 vCPUs (Intel Xeon)."]}}